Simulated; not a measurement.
{"formula": "Ba2CePaSb4", "space_group": "P2/m", "property": "electric field gradients and quadrupole couplings", "method": {"name": "r²SCAN+rVV10", "program": "dft", "known_error": "In our tests on 74 crystals, none a known magnet or with a U, 83 quadrupole couplings lay typically 10% from the measured ones, but small ones can be far off, and in four salts with nearly degenerate d orbitals Fe's Mössbauer splittings were mostly 1.6 to 3 times too large."}, "notes": ["The gradients are for atoms at rest. Vzz is the tensor's principal value of largest size. A coupling is the size of eQVzz/h, for the isotope's tabulated quadrupole moment Q (Stone, IAEA, INDC(NDS)-0833, 2021). A site's number counts its element's sites in the structure's order.", "Spin–orbit coupling is left out, which can move the gradients at and beside Ce, Pa and Sb. In our tests it moved some heavy elements' by next to nothing, and Bi's in Bi₂Se₃ by over half.", "The gradients are those of the magnetic state, whose order, uneven filling of the orbitals or slight distortion can give a site a gradient or an asymmetry that the structure's symmetry forbids. Where it makes a site's atoms differ, the largest is given. An NQR line leaves out the hyperfine field of that order, which would split it.", "The remaining notes are on the crystal's structure and ground state.", "Few compounds of Pa have been made, so a missing competing phase is likelier than usual.", "r²SCAN leaves the 4f electron of trivalent Ce at the Fermi level, which can make an insulator a metal. A partly filled 4f shell has several states in r²SCAN, and a calculation can end in one that is up to 0.1 eV per atom above the lowest.", "The ground state's two gaps alone don't show whether spin–orbit coupling has inverted the bands.", "r²SCAN+rVV10 can choose the wrong magnetic order, or give one to a crystal that really has none."], "caution": "Some of these results are doubtful; see the notes after them.", "structure": {"cell": {"a": 8.028, "b": 4.65, "c": 8.313, "beta": 108.75}, "sites": [["Ba", "1a", 0, 0, 0], ["Ba", "1e", 0.5, 0.5, 0], ["Ce", "1f", 0, 0.5, 0.5], ["Pa", "1g", 0.5, 0, 0.5], ["Sb", "2m", 0.2527, 0, 0.7141], ["Sb", "2n", 0.2756, 0.5, 0.2906]], "relaxed_in": "r²SCAN+rVV10", "starting_structure": "a calculated one from the Alexandria database"}, "values": {"sites": {"Ba1": {"Vzz_1e21_V_per_m2": -3.24, "asymmetry": 0.59, "isotope": "137Ba", "quadrupole_coupling_size_MHz": 18.5, "highest_NQR_line_MHz": 9.78}, "Ba2": {"Vzz_1e21_V_per_m2": -3.76, "asymmetry": 0.52, "isotope": "137Ba", "quadrupole_coupling_size_MHz": 21.5, "highest_NQR_line_MHz": 11.2}, "Ce": {"Vzz_1e21_V_per_m2": null}, "Pa": {"Vzz_1e21_V_per_m2": null}, "Sb1": {"Vzz_1e21_V_per_m2": 1.74, "asymmetry": 0.42, "Vzz_axis": "at 73° to its shortest bond (to Pa)", "isotope": "121Sb", "quadrupole_coupling_size_MHz": 22.9, "highest_NQR_line_MHz": 6.64}, "Sb2": {"Vzz_1e21_V_per_m2": 1.61, "asymmetry": 0.09, "Vzz_axis": "at 50° to its shortest bond (to Pa)", "isotope": "121Sb", "quadrupole_coupling_size_MHz": 21.2, "highest_NQR_line_MHz": 6.34}}}, "ground_state": {"method": "r²SCAN+rVV10", "program": "dft", "energy_above_hull_meV_per_atom": 3, "magnetic_order": "antiferromagnetic", "kind_of_order_is_decided_in_this_method": false}, "notes_on_the_results": {"notes": ["In 10²¹ V/m², Vzz comes out as +1.83 (asymmetry 0.00) at Ce and +9.7 (asymmetry 0.95) at Pa. That isn't given as a value, since the f shell may be partly filled, and this calculation can't be relied on for which of its orbitals are filled.", "Where the asymmetry is near 1, Vzz's sign and axis say little.", "The remaining notes are on the crystal's structure and ground state.", "The magnetic order is undecided, since the lowest states are too close to rank with confidence.", "In our tests on intermetallic compounds and pnictides of trivalent Ce, HSE06 closed so narrow a gap in about half, and widened it in most others. So the gap in r²SCAN+rVV10 can be too wide as well as too narrow, and the crystal may be a metal."]}, "run_times": {"this_property": ["r²SCAN+rVV10 single point with electric field gradients, 4 runs (16 atoms, spin-polarised): from 4.4 min (160 k-points) to 17 min (350 k-points) on 16 vCPUs (Intel Xeon), summing to 37 min.", "r²SCAN+rVV10 single point (16 atoms, 160 k-points, spin-polarised): 7.0 min on 16 vCPUs (Intel Xeon).", "Together these used 12 vCPU-hours."]}}